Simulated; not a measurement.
{"formula": "Ag2TeCl6", "space_group": "R-3", "property": "refractive index and optical absorption", "method": {"name": "r²SCAN with spin–orbit coupling, by independent particles, with the shift that would give HSE06's gap without the coupling, and without excitons, local fields or phonons", "program": "dft", "known_error": "In our tests it missed 15 measured gaps of compounds of Tl, Pb or Bi by 0.4 eV on average, mostly too low, and eight refractive indices were 4% too high."}, "notes": ["Each transition is smeared by 0.1 eV, which limits how well an onset is placed.", "Local fields would lower the index and the absorption most for light polarised perpendicular to its layers. In our tests on four layered semiconductors, that index less the one within the layers was 0.2 to 0.6 too high, so a large birefringence may be half the real one, and a small one many times too small or of the wrong sign.", "The onsets share the error of HSE06's gap. In our tests on 80 compounds of Cu or Ag, HSE06 missed the measured gap by 0.35 eV on average, and was usually too narrow.", "The remaining notes are on the crystal's structure and ground state.", "r²SCAN+rVV10 puts Cu's and Ag's filled d levels too high, so such a compound's gap is typically 1 to 2 eV too narrow, and can close.", "With spin–orbit coupling a gap in r²SCAN+rVV10 is usually too narrow, so it needn't be nearer the real one than the gap without."], "caution": "The crystal's structure or ground state is in some doubt; see the notes after the results.", "structure": {"cell": {"a": 6.751, "c": 17.064}, "sites": [["Ag", "6c", 0, 0, 0.3057], ["Te", "3a", 0, 0, 0], ["Cl", "18f", 0.0292, 0.3275, 0.0847]], "relaxed_in": "r²SCAN+rVV10", "starting_structure": "a calculated one, made by putting other elements into a structure from the Materials Project or the Crystallography Open Database and relaxing it with the learned potential PET-OMat"}, "values": {"refractive_index_at_long_wavelengths": 2.21, "electronic_permittivity": 4.86, "refractive_index_at_589_nm": 2.35, "refractive_index_at_589_nm_by_polarisation": {"across c": 2.39, "along c": 2.27}, "birefringence_at_long_wavelengths": 0.097, "birefringence_at_589_nm": 0.122, "abbe_number": 9.6, "onset_of_direct_absorption_at_1_per_μm_eV": 3.25, "onset_above_band_gap_eV": 0.11, "onset_of_direct_absorption_at_10_per_μm_eV": 3.28, "direct_absorption_at_589_nm_per_μm": 0, "efficiency_of_an_ideal_solar_cell_0.5_μm_thick_by_direct_absorption_percent": 2.4}, "ground_state": {"method": "r²SCAN+rVV10", "program": "dft", "energy_above_hull_meV_per_atom": 21, "magnetic_order": "none"}, "notes_on_the_results": {"notes": ["Every transition is moved up by 0.72 eV, which without the coupling would make the least direct gap 3.56 eV, as in HSE06. The coupling narrows r²SCAN's least direct gap by 0.30 eV, to 2.53 eV, which the shift makes 3.25 eV. It narrows r²SCAN's band gap by 0.31 eV, and the same change turns the 3.45 eV in HSE06 into 3.14 eV.", "Up to 10 eV, the mean ε₂, smoothed by 0.1 eV, has peaks of 4.3 at 3.5 eV, 5.9 at 4.3 eV, 5.7 at 6.3 eV and 3.9 at 8.7 eV.", "Sunlight (AM1.5G) offers 1.2 mA/cm² above the band gap of 3.14 eV, of which a film 500 nm thick on a mirror, with no reflection at its front, absorbs 0.9 by direct transitions. With only the radiative loss of a perfect absorber with that gap, a film's efficiency would be 2.4%.", "Without the coupling, by the same functional and shift, absorption would reach 1 per μm at 3.56 eV, which is 0.11 eV above its band gap of 3.45 eV; the index at 589 nm would be 2.33; the Abbe number would be 10.9; a film's efficiency would be 1.0%.", "The remaining notes are on the crystal's structure and ground state.", "The crystal's relaxation moved far from the starting structure."]}, "run_times": {"this_property": ["r²SCAN single point, 2 runs (9 atoms): 6 s (50 k-points) and 14 s (6×6×6 k-mesh) on 4 vCPUs.", "r²SCAN single point with band energies (9 atoms, 50 k-points, bands at 42 k-points): 2 s on one H100 GPU.", "r²SCAN single point with band energies, 2 runs (9 atoms, 50 k-points): 5 s (bands at 15 k-points) and 14 s (bands at 45 k-points) on 4 vCPUs (Intel Xeon).", "HSE06 single point with band energies (9 atoms, 50 k-points, bands at 6 k-points): 17 s on 16 vCPUs (AMD EPYC).", "r²SCAN+SOC single point with band energies (9 atoms, 50 k-points, with a search for the band edges over many further k-points): 8 s on 16 vCPUs (AMD EPYC).", "r²SCAN+SOC single point with independent-particle optics (9 atoms, 98 k-points, 2,646-point k-mesh for the optics, 180 bands): 8.8 min on 16 vCPUs (Intel Xeon).", "r²SCAN single point with independent-particle optics (9 atoms, 98 k-points, 2,646-point k-mesh for the optics, 90 bands): 26 s on 16 vCPUs (AMD EPYC).", "r²SCAN single point with independent-particle optics (9 atoms, 4×4×4 k-mesh, 90 bands, k·p interpolation between the k-points): 40 s on 4 vCPUs (Intel Xeon).", "Together these used 2.6 vCPU-hours and 2 s of an H100."]}}